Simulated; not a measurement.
{"formula": "Rb2PdI4", "space_group": "P4/mmm", "property": "spin–orbit splittings at the band edges", "method": {"name": "r²SCAN with spin–orbit coupling", "program": "dft", "known_error": "In our tests on 11 semiconductors with no atom heavier than tellurium, r²SCAN's split-off energies were typically 5% under the measured ones (in Carrier and Wei, arXiv:cond-mat/0403409), while its gaps are usually too narrow, and its spin splittings have had only one test against measurement (Sakano et al., arXiv:1205.3005)."}, "notes": ["The bands, and so the gap, were made self-consistent with spin–orbit coupling, with no atom moved.", "The crystal has an inversion, which with time reversal keeps every level twofold, so no band's spins are split."], "caution": "The crystal's structure or ground state is in some doubt; see the notes after the results.", "values": {"r²SCAN_gap_without_the_coupling_eV": 1.08, "r²SCAN_gap_with_the_coupling_eV": 1.02, "valence_top_at": "Z", "conduction_bottom_at": "M", "valence_spin_splitting_meV": 0, "valence_spin_splitting_coefficient_α_eV_Å": 0, "conduction_spin_splitting_meV": 0, "conduction_spin_splitting_coefficient_α_eV_Å": 0}, "structure": {"cell": {"a": 8.069, "c": 4.726}, "sites": [["Rb", "2e", 0, 0.5, 0.5], ["Pd", "1a", 0, 0, 0], ["I", "4j", 0.2315, 0.2315, 0]], "relaxed_in": "r²SCAN+rVV10", "starting_structure": "a calculated one, made by putting other elements into a structure from the Materials Project or the Crystallography Open Database and relaxing it with the learned potential PET-OMat"}, "ground_state": {"method": "r²SCAN+rVV10", "program": "dft", "energy_above_hull_meV_per_atom": 20, "magnetic_order": "none"}, "notes_on_the_results": {"notes": ["Without the coupling, neither edge is a threefold level that lies clear of the other bands, so no split-off energy is given.", "The remaining notes are on the crystal's structure and ground state.", "In our tests on compounds of Rh, Ir, Pd, Pt or Au with oxygen or a halogen, so narrow a gap in r²SCAN+rVV10 was typically 45 to 65% narrower than HSE06's, which may itself be too wide."]}, "run_times": {"this_property": ["r²SCAN single point, 2 runs (7 atoms): 13 s (45 k-points) and 15 s (128 k-points) on 4 vCPUs (Intel Xeon).", "r²SCAN single point with band energies, 2 runs (7 atoms, 45 k-points): 14 s (bands at 12 k-points) and 18 s (bands at 38 k-points) on 4 vCPUs (Intel Xeon).", "r²SCAN+SOC single point with band energies (7 atoms, 45 k-points, with a search for the band edges over many further k-points): 11 s on 16 vCPUs (Intel Xeon).", "Together these used 6.9 vCPU-minutes."]}}